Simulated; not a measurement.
{"material": "amorphous SiO₂/largely crystalline HfO₂ with an oxide layer of 50% Ge and 50% Ti", "family": "dipole layers between amorphous silica and largely crystalline hafnia", "design": {"dopant": "Ge", "codopant": "Ti", "share": 50}, "added_cations_1e14_per_cm2": {"Ge": 3.63, "Ti": 3.63}, "method": "Learned potentials made this structure. NEP89 quenched the two films, and PET-MAD relaxed them, and then, with every mass set to 25 u, melted the middle of the stack at 5000 K, held it at 3200 K for 4.5 ps, cooled it to 1400 K in 9 ps and then to 100 K, and relaxed it. r²SCAN at 500 eV (PAW, Γ point, dipole correction) then relaxed it for up to 12 steps, towards 0.12 eV/Å. Atoms tagged 0 stayed where the potentials put them, and those tagged 2 moved as one body. The undoped stacks' and crystalline oxides' values were calculated beforehand in the DFT code, with the same PAW files. A threshold shift is the vacuum step of a blank, which is the same stack with a layer of HfO₂, less this stack's.", "check_against_measurements": "This method missed its check: for six elements, differences between mean shifts were 0.32 V off, where 0.25 was allowed and predicting no change gives 0.44. That supports a large change's direction, and not its size. The other quantities are unchecked. No measured shift was compared for Ge. Measured with Ti alone, in other stacks: about +0.25 V for 1 nm of its oxide (Maeng et al., Applied Physics Letters 96, 082905, 2010).", "limits": "There is no silicon channel, gate metal or fixed charge, and the layer was put at the interface by hand. The potentials have no explicit long-range electrostatics. PET-MAD's energies favour large dipoles more than r²SCAN's do, so it probably exaggerates differences between layers. The slab's free faces can set its gap. The melt's height is fixed by an assumed volume for each oxide, which the added thickness mostly repeats.", "note": "This is one small glass. Its step scatters from glass to glass by 0.6 to 1.2 V, depending on the layer, so only the mean of many is a prediction. A state's shares are as the DFT code divides it among the atoms, and another division would give other shares.", "zero_of_the_shifts": "The blank only adds HfO₂ to HfO₂, which should shift nothing, yet its vacuum step lies 0.26 ± 0.05 V from that of the stack with no layer, for an unknown cause. So the zero of these shifts is unsure by about that much, and those from the blank were mostly more negative than the measured ones. This layer's mean shift is negative from the blank and positive from the stack with no layer, so the calculation doesn't show which way it moves a threshold.", "threshold_shift_of_all_cells_V": {"mean": -0.12, "standard_error": 0.07, "cells": 124, "mean_from_the_stack_with_no_layer": 0.134}, "r2SCAN": {"vacuum_step_hafnia_less_silica_eV": -2.049, "slab_gap_eV": 3.117, "highest_filled_state_shares": {"O": 0.95, "Si": 0.01, "Hf": 0.03, "Ti": 0.01, "Ge": 0.0}, "lowest_empty_state_shares": {"O": 0.25, "Si": 0.0, "Hf": 0.04, "Ti": 0.7, "Ge": 0.01}, "threshold_shift_V": 0.347, "largest_force_left_eV_per_angstrom": 0.383, "dopants": {"Ge": {"effective_coordination_number": 4.44, "oxygen_bond_angstrom": 1.788, "share_of_its_oxygens_on_Si": 0.17, "share_of_its_oxygens_on_Hf": 0.72}, "Ti": {"effective_coordination_number": 3.88, "oxygen_bond_angstrom": 1.834, "share_of_its_oxygens_on_Si": 0.44, "share_of_its_oxygens_on_Hf": 0.44}}, "Si_O_Si_bridges": 41, "oxygens_on_one_Si": 14, "O_O_bonds": 0}, "structure_from_the_learned_potentials": {"cell_angstrom": [10.5, 10.5, 29.0], "elements": "O O O O O Si Si Si Si O Si Si O O O O O O O O Si Si O O Si Si O O O O Si O O Si Si O O Si O O Si Si Si Si O Si O O O O O O Si Si O O O Si O O O O O Si O O O O O Si O O Hf O Hf Hf Hf Hf O O O O O O O O O O O Hf O O O O O O O O O O O O O O Hf Hf Hf O O O O O Hf Hf Hf O O O O O Hf Hf Hf Hf Hf Hf O Hf O Hf Hf O O O O O Hf Hf O O Hf O O O O Ti O O O O O Ge Ge Ti O O O O O Ge O Ti O O Ti O Ge O", "tags": "011010011110010011100101011000111100001111111011100001110000000000111001221111211121211221222121121212211212212121211212122122221122111121222112111111111111111111111111", "positions_angstrom": [[1.5, 6.109, 8.62], [8.511, 1.171, 12.258], [1.099, 10.067, 11.33], [9.453, 1.032, 5.293], [8.96, 3.592, 16.169], [4.208, 8.184, 6.298], [9.647, 2.476, 6.088], [8.046, 4.516, 12.358], [0.898, 8.454, 11.614], [4.089, 10.025, 10.928], [7.822, 5.135, 9.418], [3.072, 6.487, 8.486], [7.533, 4.379, 7.989], [9.164, 3.552, 12.999], [8.498, 3.562, 5.674], [2.8, 2.696, 7.612], [2.157, 1.529, 9.876], [0.456, 2.087, 11.809], [5.148, 9.336, 13.286], [9.347, 2.106, 7.651], [7.524, 4.675, 6.403], [9.717, 2.059, 12.852], [7.769, 8.031, 7.732], [7.305, 1.884, 17.884], [6.704, 9.218, 7.761], [0.046, 6.761, 8.988], [6.65, 4.187, 13.163], [3.265, 4.152, 5.528], [8.193, 6.123, 6.018], [9.105, 8.671, 5.492], [1.628, 1.097, 11.335], [1.743, 3.301, 20.131], [8.968, 0.409, 9.827], [5.219, 10.462, 9.904], [9.963, 10.041, 5.804], [0.976, 9.902, 5.285], [5.645, 8.907, 6.576], [2.952, 1.328, 8.477], [6.423, 0.868, 10.545], [0.001, 8.25, 12.984], [5.116, 4.68, 12.915], [5.294, 6.397, 10.535], [7.869, 0.321, 11.061], [7.644, 4.56, 16.325], [8.589, 5.998, 12.655], [2.338, 2.895, 6.055], [7.526, 9.372, 11.725], [3.869, 6.734, 9.865], [4.797, 5.999, 13.82], [3.351, 7.867, 7.651], [0.69, 3.065, 5.923], [9.98, 10.101, 7.426], [4.397, 5.188, 6.166], [6.41, 8.553, 12.597], [5.904, 9.175, 9.173], [9.324, 5.777, 9.394], [5.934, 4.643, 5.963], [2.359, 10.478, 5.9], [3.961, 5.355, 7.734], [3.424, 9.337, 5.478], [2.252, 0.192, 7.532], [2.692, 1.472, 5.305], [4.458, 0.77, 8.74], [8.807, 7.499, 6.625], [10.143, 7.243, 7.488], [4.354, 6.725, 5.551], [0.286, 7.784, 10.246], [7.835, 4.211, 10.757], [6.565, 6.162, 9.546], [9.003, 0.622, 8.208], [7.481, 0.161, 7.778], [5.023, 5.036, 11.354], [4.052, 5.001, 23.286], [5.202, 3.25, 23.711], [8.485, 8.192, 19.533], [5.767, 3.273, 18.455], [0.455, 9.926, 18.114], [1.18, 8.451, 14.879], [10.452, 3.26, 23.715], [9.387, 10.041, 19.575], [9.039, 8.436, 15.426], [4.866, 1.424, 17.869], [2.76, 3.258, 23.662], [2.356, 9.729, 13.953], [5.523, 5.002, 21.897], [1.64, 10.461, 19.747], [7.873, 5.973, 15.575], [5.522, 8.503, 21.895], [10.449, 10.259, 23.71], [7.166, 8.203, 15.905], [8.007, 10.257, 23.661], [8.049, 8.507, 21.703], [5.524, 1.505, 21.892], [1.495, 5.359, 17.941], [2.758, 10.255, 23.658], [2.517, 2.763, 17.734], [4.139, 6.728, 19.865], [2.802, 1.51, 21.703], [0.905, 9.824, 16.237], [2.8, 8.509, 21.698], [1.674, 6.689, 20.128], [5.2, 10.254, 23.708], [5.197, 6.752, 23.71], [9.846, 1.119, 17.593], [5.681, 6.713, 18.483], [1.388, 10.26, 22.185], [6.032, 1.453, 15.99], [8.051, 5.006, 21.705], [10.448, 6.756, 23.711], [4.662, 4.969, 18.257], [8.006, 6.76, 23.661], [9.639, 6.377, 19.583], [6.641, 3.254, 22.185], [8.502, 1.396, 19.376], [1.391, 3.26, 22.187], [10.039, 8.1, 18.082], [6.996, 6.688, 20.086], [8.052, 1.509, 21.704], [4.874, 8.596, 18.437], [8.01, 3.257, 23.662], [3.002, 4.901, 19.592], [4.05, 8.503, 23.283], [9.301, 8.507, 23.289], [8.491, 4.73, 19.727], [6.637, 6.754, 22.186], [9.304, 5.006, 23.289], [2.756, 6.759, 23.654], [4.056, 1.503, 23.286], [4.277, 3.168, 19.877], [2.929, 1.715, 19.524], [6.639, 10.255, 22.185], [0.272, 8.509, 21.899], [6.926, 3.312, 20.08], [9.5, 3.115, 19.593], [2.819, 1.229, 12.486], [3.499, 4.797, 15.964], [9.304, 1.509, 23.29], [3.227, 8.558, 19.666], [0.274, 1.512, 21.899], [2.801, 5.004, 21.701], [1.386, 6.758, 22.182], [0.193, 6.494, 14.882], [7.783, 1.152, 15.19], [0.272, 5.008, 21.897], [1.939, 8.246, 18.2], [2.072, 3.914, 16.466], [2.421, 7.978, 11.982], [10.2, 1.576, 14.332], [2.804, 7.441, 15.419], [7.39, 7.886, 17.925], [7.134, 7.923, 13.887], [0.734, 6.843, 18.612], [4.108, 6.344, 15.369], [3.453, 9.428, 12.574], [4.5, 1.419, 14.798], [6.858, 10.288, 19.749], [5.446, 6.931, 16.374], [4.136, 10.464, 19.731], [6.288, 3.566, 16.21], [5.545, 10.275, 18.523], [6.244, 10.012, 16.759], [9.21, 6.987, 14.117], [7.359, 4.923, 17.977], [5.708, 7.526, 11.585], [9.28, 1.788, 15.888], [1.974, 2.835, 14.981], [3.236, 2.216, 13.913], [3.99, 3.582, 13.179]]}, "structure_after_r2SCAN": {"cell_angstrom": [10.5, 10.5, 29.0], "elements": "O O O O O Si Si Si Si O Si Si O O O O O O O O Si Si O O Si Si O O O O Si O O Si Si O O Si O O Si Si Si Si O Si O O O O O O Si Si O O O Si O O O O O Si O O O O O Si O O Hf O Hf Hf Hf Hf O O O O O O O O O O O Hf O O O O O O O O O O O O O O Hf Hf Hf O O O O O Hf Hf Hf O O O O O Hf Hf Hf Hf Hf Hf O Hf O Hf Hf O O O O O Hf Hf O O Hf O O O O Ti O O O O O Ge Ge Ti O O O O O Ge O Ti O O Ti O Ge O", "tags": "011010011110010011100101011000111100001111111011100001110000000000111001221111211121211221222121121212211212212121211212122122221122111121222112111111111111111111111111", "positions_angstrom": [[1.5, 6.109, 8.62], [8.509, 1.076, 12.245], [1.211, 10.03, 11.138], [9.453, 1.032, 5.293], [8.898, 3.013, 16.184], [4.208, 8.184, 6.298], [9.647, 2.476, 6.088], [8.108, 4.358, 12.308], [0.907, 8.485, 11.516], [4.058, 9.863, 10.834], [7.842, 5.072, 9.43], [3.072, 6.487, 8.486], [7.533, 4.379, 7.989], [9.219, 3.423, 13.017], [8.498, 3.562, 5.674], [2.8, 2.696, 7.612], [2.166, 1.591, 9.861], [0.516, 1.957, 11.887], [5.215, 9.29, 13.233], [9.347, 2.106, 7.651], [7.524, 4.675, 6.403], [9.735, 1.91, 12.876], [7.769, 8.031, 7.732], [7.274, 1.182, 17.822], [6.704, 9.218, 7.761], [0.04, 6.729, 8.964], [6.702, 4.016, 13.067], [3.265, 4.152, 5.528], [8.193, 6.123, 6.018], [9.105, 8.671, 5.492], [1.696, 1.056, 11.294], [1.784, 2.551, 20.06], [8.951, 0.363, 9.824], [5.203, 10.411, 9.876], [9.963, 10.041, 5.804], [0.976, 9.902, 5.285], [5.645, 8.907, 6.576], [2.952, 1.328, 8.477], [6.39, 0.776, 10.599], [-0.114, 8.492, 12.815], [5.149, 4.44, 12.864], [5.26, 6.269, 10.55], [7.857, 0.226, 11.056], [7.549, 3.927, 16.315], [8.62, 5.871, 12.504], [2.338, 2.895, 6.055], [7.551, 9.245, 11.688], [3.848, 6.675, 9.887], [4.814, 5.756, 13.759], [3.351, 7.867, 7.651], [0.69, 3.065, 5.923], [9.98, 10.101, 7.426], [4.397, 5.188, 6.166], [6.431, 8.425, 12.565], [5.911, 9.139, 9.164], [9.321, 5.759, 9.392], [5.934, 4.643, 5.963], [2.359, 10.478, 5.9], [3.961, 5.355, 7.734], [3.424, 9.337, 5.478], [2.252, 0.192, 7.532], [2.692, 1.472, 5.305], [4.458, 0.77, 8.74], [8.807, 7.499, 6.625], [10.143, 7.243, 7.488], [4.354, 6.725, 5.551], [0.288, 7.758, 10.212], [7.916, 4.061, 10.703], [6.571, 6.07, 9.615], [9.003, 0.622, 8.208], [7.481, 0.161, 7.778], [4.978, 4.882, 11.327], [4.108, 4.276, 23.21], [5.258, 2.525, 23.634], [8.47, 7.582, 19.468], [5.765, 2.588, 18.423], [0.465, 9.279, 18.059], [1.416, 8.28, 14.649], [10.508, 2.535, 23.638], [9.438, 9.409, 19.549], [9.097, 7.862, 15.38], [4.826, 0.736, 17.882], [2.816, 2.533, 23.585], [2.463, 9.791, 13.932], [5.579, 4.277, 21.82], [1.714, 9.77, 19.639], [7.706, 5.364, 15.623], [5.578, 7.778, 21.818], [10.505, 9.534, 23.633], [7.261, 7.378, 15.841], [8.063, 9.532, 23.584], [8.105, 7.782, 21.626], [5.58, 0.78, 21.816], [1.362, 4.703, 17.842], [2.814, 9.53, 23.581], [2.756, 2.41, 17.761], [4.132, 6.016, 19.782], [2.858, 0.785, 21.626], [0.985, 9.363, 16.197], [2.856, 7.784, 21.621], [1.688, 5.964, 20.042], [5.256, 9.529, 23.631], [5.253, 6.027, 23.633], [9.819, 0.472, 17.556], [5.691, 6.018, 18.44], [1.444, 9.535, 22.108], [6.045, 0.751, 15.958], [8.107, 4.281, 21.629], [10.504, 6.031, 23.634], [4.67, 4.273, 18.195], [8.062, 6.035, 23.584], [9.643, 5.735, 19.53], [6.697, 2.529, 22.109], [8.522, 0.752, 19.304], [1.447, 2.535, 22.11], [10.017, 7.475, 18.018], [7.025, 6.0, 20.029], [8.108, 0.784, 21.628], [4.882, 7.902, 18.416], [8.066, 2.532, 23.585], [2.998, 4.158, 19.483], [4.106, 7.778, 23.207], [9.357, 7.782, 23.212], [8.519, 4.066, 19.653], [6.693, 6.029, 22.109], [9.36, 4.281, 23.213], [2.812, 6.034, 23.577], [4.112, 0.778, 23.209], [4.345, 2.488, 19.906], [3.054, 1.007, 19.468], [6.695, 9.53, 22.108], [0.328, 7.784, 21.822], [6.999, 2.575, 20.009], [9.542, 2.465, 19.495], [2.957, 1.09, 12.366], [3.334, 4.554, 15.877], [9.36, 0.784, 23.213], [3.238, 7.856, 19.592], [0.33, 0.788, 21.822], [2.857, 4.279, 21.624], [1.442, 6.033, 22.105], [0.436, 6.438, 14.238], [7.795, 0.552, 15.132], [0.328, 4.283, 21.82], [1.921, 7.555, 18.128], [2.117, 3.441, 16.462], [2.32, 7.924, 12.143], [10.171, 1.295, 14.316], [3.0, 7.328, 15.278], [7.387, 7.239, 17.879], [7.144, 7.707, 13.814], [0.698, 6.201, 18.558], [4.085, 6.014, 15.294], [3.518, 9.384, 12.529], [4.523, 1.029, 14.781], [6.922, 9.536, 19.674], [5.402, 6.364, 16.381], [4.214, 9.752, 19.748], [6.241, 2.897, 16.196], [5.576, 9.564, 18.466], [6.221, 9.336, 16.72], [9.413, 7.074, 13.68], [7.314, 4.259, 17.971], [5.654, 7.411, 11.6], [9.251, 1.228, 15.878], [2.025, 2.397, 14.964], [3.338, 1.911, 13.906], [4.095, 3.31, 13.232]]}, "run_times": ["melt and quench of 2 cells with the learned potential PET-MAD, 64 runs (168 atoms): 2,103 to 5,665 s each on 4 vCPUs (AMD EPYC, Intel Xeon).", "r²SCAN relaxation, 126 runs (168 atoms): 106 to 608 s each on 16 vCPUs (AMD EPYC, Intel Xeon).", "HSE06 single point, 4 runs (168 atoms): 455 to 755 s each on 16 vCPUs (AMD EPYC)."]}